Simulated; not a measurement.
{"formula": "CdPdF4", "space_group": "I4/mcm", "property": "spin–orbit splittings at the band edges", "method": {"name": "r²SCAN with spin–orbit coupling", "program": "dft", "known_error": "In our tests on 11 semiconductors with no atom heavier than tellurium, r²SCAN's split-off energies were typically 5% under the measured ones (in Carrier and Wei, arXiv:cond-mat/0403409), while its gaps are usually too narrow, and its spin splittings have had only one test against measurement (Sakano et al., arXiv:1205.3005)."}, "notes": ["The bands, and so the gap, were made self-consistent with spin–orbit coupling, with no atom moved.", "The crystal has an inversion, which with time reversal keeps every level twofold, so no band's spins are split.", "Coordinates of k are in the reciprocal axes of the conventional cell.", "The remaining notes are on the crystal's structure and ground state.", "In our tests on compounds of Rh, Ir, Pd, Pt or Au with oxygen or a halogen, the gap in r²SCAN was typically 30 to 50% narrower than HSE06's, which may itself be too wide."], "structure": {"cell": {"a": 5.459, "c": 10.535}, "sites": [["Cd", "4a", 0, 0, 0.25], ["Pd", "4d", 0, 0.5, 0], ["F", "16l", 0.1786, 0.6786, 0.1363]], "relaxed_in": "r²SCAN", "starting_structure": "a calculated one from the Open Quantum Materials Database"}, "values": {"r²SCAN_gap_without_the_coupling_eV": 1.42, "r²SCAN_gap_with_the_coupling_eV": 1.37, "valence_top_at": "zone-boundary point k = (0.5, 0.5, 0)", "conduction_bottom_at": "Γ", "valence_spin_splitting_meV": 0, "valence_spin_splitting_coefficient_α_eV_Å": 0, "conduction_spin_splitting_meV": 0, "conduction_spin_splitting_coefficient_α_eV_Å": 0}, "ground_state": {"method": "r²SCAN", "program": "dft", "energy_above_hull_meV_per_atom": 25, "magnetic_order": "none"}, "notes_on_the_results": {"notes": ["Without the coupling, neither edge is a threefold level that lies clear of the other bands, so no split-off energy is given."]}, "run_times": {"this_property": ["r²SCAN+SOC single point with band energies (12 atoms, 75 k-points, with a search for the band edges over many further k-points): 11 s on 16 vCPUs (Intel Xeon)."]}}